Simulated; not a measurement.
{"formula": "CoPtSn4", "space_group": "R-3m", "property": "relaxed structure and formation energy", "method": {"name": "r²SCAN", "program": "our DFT code", "known_error": "On alloys and other crystals with few anions or none in our tests, it missed measured formation enthalpies by 0.05 eV per atom and volumes by 1.5% on average. Its competing phases and elements may have used any of our builds. Put on one zero, their energies agreed within 0.13 meV per atom in nine of ten, but about one magnetic run in fifty ended in another state."}, "notes": ["A learned potential took the relaxation's first steps, and DFT finished it. No distortion of lower symmetry was looked for, except any that an order of spins or orbitals brings, so the crystal may be unstable against one.", "The values with spin–orbit coupling rest on a further run, with no atom moved. All the others leave it out. In our tests on six compounds, our DFT code and VASP differed by 0.01 eV per atom on average in the coupling's effect on the formation energy.", "The hull is built from a list of measured and predicted phases of these elements, in the same method. Most of those were relaxed by a learned potential and then loosely by DFT, which in a few left the potential's cell as it was.", "In our tests the cohesive energies of 22 transition metals missed by 0.4 eV per atom on average, and a compound carries its elements' errors in proportion.", "The states at the Fermi level are averaged over about 0.1 eV.", "A label such as Sn1 counts that element's sites, in the structure's order.", "The formation energy is relative to ferromagnetic fcc Co (lower in r²SCAN than its usual form), fcc Pt and grey Sn.", "r²SCAN puts the magnetic metals Cr, Fe and Co too low in energy beside many of their compounds, so one that has been made can seem unstable, most of all where that element is among its competing phases. In our tests, the formation energies of CoSb, Co₂P, Zr₂Co, HfCo₂, FeGe, FeSi and Cr₃Si lay about 0.1 to 0.2 eV per atom above measured ones, but those of Pt's alloys with Cr or Fe (CrPt₃, FePt, FePt₃ and Fe₃Pt) lay about as far below. r²SCAN puts grey tin, the reference for Sn, about 0.1 eV per atom too far below white tin, the metal (against the real difference in Mehl et al., arXiv:2010.07168). So a metal's formation energy can be about 0.1 eV too high for each Sn atom, as our fit to measured intermetallics also finds, with a wide scatter. That changes its energy above the hull only where elemental Sn is a competing phase."], "values": {"formation_energy_eV_per_atom": -0.205, "energy_above_hull_meV_per_atom": 14, "cohesive_energy_eV_per_atom": 4.11, "band_gap_eV": 0.0, "states_at_fermi_level_per_eV_per_atom": 0.25, "unenhanced_sommerfeld_coefficient_mJ_per_K2_per_mol_of_atoms": 0.58, "density_g_per_cm3": 9.66, "volume_Å3_per_atom": 20.89, "magnetic_order": "none", "formation_energy_with_spin_orbit_eV_per_atom": -0.194, "band_gap_with_spin_orbit_eV": 0.0, "states_at_fermi_level_with_spin_orbit_per_eV_per_atom": 0.25, "dimensions_of_bonding": 3, "is_polar": false, "nearest_neighbours_Å": {"Co–Sn": 2.63, "Pt–Sn": 2.77}, "neighbours": {"Co": "8 Sn (2 at 2.63 and 6 at 2.69 Å) [cube]", "Pt": "8 Sn (6 at 2.77 and 2 at 2.84 Å) [cube]", "Sn1": "1 Co at 2.63 Å, 3 Pt at 2.77 Å and 6 Sn (3 at 3.14 and 3 at 3.29 Å)", "Sn2": "3 Co at 2.69 Å, 1 Pt at 2.84 Å and 6 Sn (3 at 3.04 and 3 at 3.14 Å)"}, "lowest_mixture_of_other_formulas": [{"formula": "PtSn2", "space_group": "Fm-3m", "share_of_atoms": 0.5, "formation_energy_eV_per_atom": -0.438, "structure_is_from": "the Materials Project"}, {"formula": "Sn", "share_of_atoms": 0.333}, {"formula": "Co", "share_of_atoms": 0.167}], "energy_above_that_mixture_meV_per_atom": 14}, "structure": {"cell": {"a": 4.447, "c": 21.95}, "sites": [["Co", "3a", 0, 0, 0], ["Pt", "3b", 0, 0, 0.5], ["Sn", "6c", 0, 0, 0.1197], ["Sn", "6c", 0, 0, 0.3706]], "relaxed_in": "r²SCAN", "before_relaxation": {"source": "a guess, made by putting other elements into another crystal's structure, and relaxing or resizing it with learned potentials", "space_group": "R-3m", "cell": {"a": 4.435, "c": 22.103}, "sites": [["Co", "3a", 0, 0, 0], ["Pt", "3b", 0, 0, 0.5], ["Sn", "6c", 0, 0, 0.1195], ["Sn", "6c", 0, 0, 0.3712]]}}, "notes_on_the_results": {"notes": ["Another structure of this formula, one from OQMD in space group P4/mmm, lies 8 meV per atom above the crystal.", "The relaxed crystal is itself among the listed phases, one built by analogy with a form of CoNiSi₄.", "No lower state came from starting with parallel or opposed spins."]}, "run_times": {"relaxation_and_ground_state": ["The learned potential PET-OMat, first guess at the structure, which DFT may not use (6 atoms): 13 s on 4 vCPUs (AMD EPYC).", "Our DFT code, r²SCAN single point, 7 runs: from 7 s (6 atoms, 256 k-points, light settings) to 15 s (6 atoms, 864 k-points) on 4 vCPUs (AMD EPYC), summing to 71 s.", "Our DFT code, r²SCAN single point, 2 runs (12 atoms, 128 k-points, spin-polarised, light settings): 13 to 16 s each on 16 vCPUs (AMD EPYC).", "Our DFT code, r²SCAN relaxation (6 atoms, 338 k-points, 4 steps): 11 s on 4 vCPUs (AMD EPYC).", "Our DFT code, r²SCAN relaxation (6 atoms, 864 k-points, 4 steps): 10 s on 16 vCPUs (AMD EPYC).", "Our DFT code, r²SCAN single point with band energies (6 atoms, 392 k-points, bands at 180 k-points): 19 s on 4 vCPUs (AMD EPYC).", "Our DFT code, r²SCAN single point with density of states (6 atoms, 196 k-points, 1,568-point k-mesh for the density of states): 9 s on 4 vCPUs (AMD EPYC).", "Our DFT code, r²SCAN+SOC single point with density of states (6 atoms, 196 k-points, 1,568-point k-mesh for the density of states): 21 s on 16 vCPUs (AMD EPYC).", "Together these used 24 vCPU-minutes."]}}